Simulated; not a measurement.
{"formula": "Zr4AgZn3", "space_group": "P4/mmm", "property": "orbital make-up of the electronic states", "method": {"name": "r²SCAN, with Löwdin's projections of the states", "program": "our DFT code", "known_error": "In our tests on 61 crystals, our DFT code and VASP agreed within 0.05 eV on a centre and 1 point on a share nine times in ten, but another choice of orbitals often changes a share by 10 to 60% of itself, and typically moves a centre by 0.1 eV, or by 0.3 for an early metal's d and 0.7 for a metal's p."}, "notes": ["Our DFT code projects the states on free atoms' orbitals, made orthogonal by Löwdin's method, and our own script averages over energy, so counts and shares are approximate.", "A shell's centre is the mean energy of the middle 80% of its filled states, over all its element's atoms, and its marks are the means around their 10% and 90% points. Its count includes its share of the bonds, so a formally empty shell has one too.", "In our tests against measurement (in arXiv:1505.05245 and arXiv:2007.11150), r²SCAN put the d states of Zn and Cd 1.6 to 3.2 eV too high.", "Energies are from the Fermi level, and states are counted down to −12 eV, or −17 for Zr 4d and Zn 3d. A shell may have gaps between its marks, so its centre is a mean and needn't be a level. Weight in a distant band can pull a mark far out, and the centre too.", "Densities of states are of both spins, and are converged to about 5%, except beside narrow peaks and in dips. Those at the Fermi level are averaged over about 0.1 eV, so beside a steep edge they take in its tail.", "The rest of the states lies in shells that aren't named, such as most elements' outer s, or in no orbital, as between the atoms. Most metals' empty p shells aren't projected on, so their neighbours' counts and shares take in part of that weight."], "structure": {"cell": {"a": 4.715, "c": 6.791}, "sites": [["Zr", "4i", 0, 0.5, 0.255], ["Ag", "1a", 0, 0, 0], ["Zn", "1b", 0, 0, 0.5], ["Zn", "1c", 0.5, 0.5, 0], ["Zn", "1d", 0.5, 0.5, 0.5]], "relaxed_in": "r²SCAN", "starting_structure": "a calculated one from the Alexandria database"}, "values": {"filled_shells": {"Zr 4d": {"electrons_per_atom": 3.4, "centre_eV": -1.55, "lower_mark_eV": -4.9, "upper_mark_eV": -0.2}, "Ag 4d": {"electrons_per_atom": 9.7, "centre_eV": -5.27, "lower_mark_eV": -5.6, "upper_mark_eV": -4.3}, "Zn 3d": {"electrons_per_atom": 9.9, "centre_eV": -7.16, "lower_mark_eV": -7.3, "upper_mark_eV": -7.0}}, "states_at_the_fermi_level_per_eV_per_atom": 0.98, "mean_states_per_eV_per_atom_in_ranges_from_the_fermi_level": {"−1.5 to 0 eV": 0.87, "−0.3 to 0 eV": 1.09, "0 to 0.3 eV": 0.43, "0 to 1.5 eV": 0.65}, "shares_at_the_fermi_level_percent": {"Zr 4d": 77, "Ag 4d": 3, "the rest": 20}, "states_at_the_fermi_level_per_eV_per_atom_of_its_element": {"Zr 4d": 1.5, "Ag 4d": 0.26, "Zn 3d": 0.013}}, "ground_state": {"method": "r²SCAN", "program": "our DFT code", "energy_above_hull_meV_per_atom": 63, "magnetic_order": "none"}, "notes_on_the_results": {"notes": ["Within 1.5 eV of the Fermi level the density of states, per eV and atom and averaged over about 0.1 eV, is highest (1.24) at −0.45 eV. It stays above half of that from −0.78 to +0.08 eV. Within 1.5 eV of the Fermi level it is lowest (0.18) at +0.30 eV."]}, "run_times": {"this_property": ["Our DFT code, r²SCAN single point with density of states (8 atoms, 384 k-points, 1,960-point k-mesh for the density of states): 14 s on 16 vCPUs (Intel Xeon)."]}}